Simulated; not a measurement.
{"formula": "C10H20Cl2N4Pd", "space_group": "P2_1/c", "property": "effective masses", "method": {"name": "r²SCAN+rVV10 without spin–orbit coupling or phonons, as the bare bands' conductivity masses, averaged over each edge's carriers at 300 K", "program": "The DFT code and BoltzTraP2 26.3.1"}, "notes": ["A carrier's mass is the harmonic mean over directions.", "The distance to the next band is the least at one k-point, among the states within 0.1 eV of the edge.", "A density-of-states mass gives the effective density of states at 300 K, and can lie under the conductivity mass where a band isn't parabolic.", "Values are capped at 50 mₑ. A heavier mass is only rough, and the interpolation's noise can make it far too light.", "Coordinates of k are in the reciprocal axes of the conventional cell.", "The remaining notes are on the crystal's structure and ground state.", "In a crystal of molecules, the gap in r²SCAN+rVV10 was typically 35 to 45% narrower than by G₀W₀ in our tests."], "structure": {"cell": {"a": 7.761, "b": 8.443, "c": 11.653, "beta": 118.14}, "sites": [["N", "4e", 0.1492, 0.0949, 0.1808], ["N", "4e", 0.2711, 0.1777, 0.8115], ["H", "4e", 0.0647, 0.1121, 0.3845], ["H", "4e", 0.1312, 0.6108, 0.774], ["H", "4e", 0.1343, 0.1793, 0.6121], ["H", "4e", 0.2778, 0.0122, 0.4962], ["H", "4e", 0.2672, 0.5544, 0.3735], ["H", "4e", 0.2646, 0.5375, 0.2206], ["H", "4e", 0.2966, 0.1814, 0.9959], ["H", "4e", 0.3697, 0.5434, 0.8238], ["H", "4e", 0.4836, 0.0011, 0.8658], ["H", "4e", 0.4874, 0.2202, 0.4817], ["Pd", "2a", 0, 0, 0], ["C", "4e", 0.1836, 0.2465, 0.1977], ["C", "4e", 0.2209, 0.5043, 0.7974], ["C", "4e", 0.2163, 0.0859, 0.4089], ["C", "4e", 0.3244, 0.0121, 0.8182], ["C", "4e", 0.3292, 0.2397, 0.434], ["Cl", "4e", 0.2113, 0.7142, 0.5659]], "relaxed_in": "r²SCAN+rVV10", "starting_structure": "a measured one from the Crystallography Open Database"}, "values": {"electron_mass_mₑ": 40, "electron_masses_by_direction_mₑ": {"along b": 32, "along c": 36, "normal to the bc plane": "over 50"}, "electron_density_of_states_mass_mₑ": 20, "effective_density_of_conduction_states_at_300_K_per_cm3": 2.3e+21, "conduction_bottom_at": "near k = (0.13, 0, 0.18)", "distance_to_the_next_conduction_band_eV": 0.0, "hole_mass_mₑ": 5.3, "hole_masses_by_direction_mₑ": {"at 8° from the normal to the ab plane": 3.1, "along b": 5.1, "at 8° from a": 20}, "hole_density_of_states_mass_mₑ": 4.3, "effective_density_of_valence_states_at_300_K_per_cm3": 2.2e+20, "valence_top_at": "Γ", "distance_to_the_next_valence_band_eV": 0.0}, "ground_state": {"method": "r²SCAN+rVV10", "program": "dft", "energy_above_hull_meV_per_atom": 161, "magnetic_order": "none"}, "notes_on_the_results": {"notes": ["The conduction band comes within 0.02 eV of its bottom at Γ too.", "Electrons, whose edge lies at a point near k = (0.13, 0, 0.18): 32.0 mₑ along b, 36.4 along c and 64 normal to the bc plane, with a harmonic mean of 40.4. Their band comes within 0.02 eV of that edge at Γ, where the gap counts as direct. Their density-of-states mass, with all bands and valleys, is 20.1 mₑ. At the edge's own wavevector, the next band lies 0.05 eV higher. Among the states within 0.1 eV of the edge, that vertical distance falls to zero."], "on_the_method": {"known_error": "We have no test on crystals of molecules or on bands as narrow as its electrons' and holes', whose masses depend strongly on the functional, and whose real carriers often hop as small polarons."}}, "run_times": {"this_property": ["r²SCAN+rVV10 single point with band energies, 6 runs (74 atoms, 18 k-points): from 6 s (bands at 1 k-point) to 94 s (bands at 320 k-points) on 16 vCPUs (Intel Xeon), summing to 4.9 min.", "BoltzTraP2, band interpolation and Boltzmann transport (74 atoms, 6 bands, 210 irreducible k-points): 2 s on 4 vCPUs (Intel Xeon).", "Together these used 78 vCPU-minutes."]}}